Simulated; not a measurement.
{"formula": "Y2NiPt3Al4", "space_group": "P-4m2", "property": "electric field gradients and quadrupole couplings", "method": {"name": "r²SCAN", "program": "our DFT code", "known_error": "These runs use our DFT code's usual PAW data, as the ground state did."}, "notes": ["The gradients are for atoms at rest. Vzz is the tensor's principal value of largest size. A coupling is the size of eQVzz/h, for the isotope's tabulated quadrupole moment Q (Stone, IAEA, INDC(NDS)-0833, 2021). A site's number counts its element's sites in the structure's order.", "Spin–orbit coupling is left out, which can move the gradients at and beside Pt. In our tests it moved some heavy elements' by next to nothing, and Bi's in Bi₂Se₃ by over half.", "At Y, Ni, Al1, Al2 and Al3, a coarser mesh of k-points may change the gradient by up to a quarter, or by 0.04 × 10²¹ V/m² where it is small.", "The gradients are those of the magnetic state, whose order, uneven filling of the orbitals or slight distortion can give a site a gradient or an asymmetry that the structure's symmetry forbids. Where it makes a site's atoms differ, the largest is given. An NQR line leaves out the hyperfine field of that order, which would split it."], "caution": "Some of these results are doubtful; see the notes after them.", "structure": {"cell": {"a": 4.123, "c": 10.492}, "sites": [["Y", "2g", 0, 0.5, 0.2454], ["Ni", "1a", 0, 0, 0], ["Pt", "1b", 0.5, 0.5, 0], ["Pt", "2g", 0, 0.5, 0.6395], ["Al", "1c", 0.5, 0.5, 0.5], ["Al", "1d", 0, 0, 0.5], ["Al", "2g", 0, 0.5, 0.8754]], "relaxed_in": "r²SCAN", "starting_structure": "a calculated one from the Alexandria database"}, "values": {"sites": {"Y": {"Vzz_1e21_V_per_m2": 4.4, "asymmetry": 0.06}, "Ni": {"Vzz_1e21_V_per_m2": -2.55, "asymmetry": 0.0, "isotope": "61Ni", "quadrupole_coupling_size_MHz": 9.97, "highest_NQR_line_MHz": 4.99}, "Pt1": {"Vzz_1e21_V_per_m2": -2.44, "asymmetry": 0.0, "Vzz_axis": "along c"}, "Pt2": {"Vzz_1e21_V_per_m2": -1.33, "asymmetry": 0.49, "Vzz_axis": "along c (towards a neighbouring Al)"}, "Al1": {"Vzz_1e21_V_per_m2": -0.63, "asymmetry": 0.0, "isotope": "27Al", "quadrupole_coupling_size_MHz": 2.23, "highest_NQR_line_MHz": 0.669}, "Al2": {"Vzz_1e21_V_per_m2": -0.62, "asymmetry": 0.0, "isotope": "27Al", "quadrupole_coupling_size_MHz": 2.19, "highest_NQR_line_MHz": 0.656}, "Al3": {"Vzz_1e21_V_per_m2": 1.28, "asymmetry": 0.44, "isotope": "27Al", "quadrupole_coupling_size_MHz": 4.54, "highest_NQR_line_MHz": 1.32}}}, "ground_state": {"method": "r²SCAN", "program": "our DFT code", "energy_above_hull_meV_per_atom": 47, "magnetic_order": "antiferromagnetic", "kind_of_order_is_decided_in_this_method": false}, "notes_on_the_results": {"notes": ["At Pt1, a coarser mesh of k-points changes the gradient by 7%.", "At Pt2, a coarser mesh of k-points changes the gradient by 18%.", "By Löwdin's projections in our DFT code, Pt1's d orbitals hold 9.03 electrons, and dxy + dx²−y² − (dxz + dyz)/2 − dz² is −0.06, with z along the axis of Vzz; Pt2's d orbitals hold 9.06 electrons, and dxy + dx²−y² − (dxz + dyz)/2 − dz² is +0.02, with z along the axis of Vzz. These counts move charge from anions to cations, so they compare only between sites with like neighbours, and to about 0.03 electron. A positive imbalance makes Vzz more positive, but uneven p orbitals, which aren't counted, often outweigh it.", "The gradient at Pt1 and Pt2 is what is left of large parts that cancel.", "The gradient at Ni is less sure than the known error says. In our repeats of gradients over 0.3 × 10²¹ V/m² that passed our other checks, our DFT code's and VASP's sizes differed by over a quarter at 17 of 48 sites of Ni, against 4% of the sites of most other elements.", "We haven't compared a gradient at Pt1 and Pt2 with measurement, so the known error doesn't cover it.", "The remaining notes are on the crystal's structure and ground state.", "The magnetic order is undecided, since the lowest states are too close to rank with confidence. DFT often gives a metal weak moments that the real one lacks, so this one's may not be real."]}, "run_times": {"this_property": ["Our DFT code, r²SCAN single point with electric field gradients (20 atoms, 512 k-points, spin-polarised): 2.2 min on 16 vCPUs (Intel Xeon).", "Our DFT code, r²SCAN single point with electric field gradients on a coarser k-mesh as a check (20 atoms, 288 k-points, spin-polarised): 4.3 min on 4 vCPUs (Intel Xeon).", "Our DFT code, r²SCAN single point (20 atoms, 288 k-points, spin-polarised): 66 s on 16 vCPUs (AMD EPYC).", "Together these used 70 vCPU-minutes."]}}